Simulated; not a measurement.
{"formula": "GeO2", "space_group": "P4_2/mnm", "property": "the elastic constants, and the bulk, shear and Young's moduli", "method": {"name": "small strains, starting from the crystal as relaxed in r²SCAN+D4", "program": "our DFT code", "run_in": "r²SCAN+D4", "as_run": ["Our DFT code strained the relaxed crystal, in r²SCAN+D4."], "in_general": "The cell is strained slightly along each independent direction, its atoms are relaxed, and the elastic constants are read from the stresses, in the ground state's own method and magnetic order. The moduli are Hill's means for a dense polycrystal at 0 K. They say how a perfect crystal gives at first, and nothing of when it yields or breaks. Our DFT code, VASP or ABINIT gives the forces and stresses, and our own scripts fit the constants to them. Outside our DFT code they also relax the atoms, and they correct VASP's stress for its cutoff."}, "notes": ["Our DFT code strained the relaxed crystal, in r²SCAN+D4."], "structure": {"cell": {"a": 4.398, "c": 2.867}, "sites": [["Ge", "2a", 0, 0, 0], ["O", "4f", 0.3058, 0.3058, 0]], "relaxed_in": "r²SCAN+D4", "starting_structure": "a measured one from the Crystallography Open Database"}, "values": {"bulk_modulus_in_GPa": 258, "shear_modulus_in_GPa": 151, "Young's_modulus_in_GPa": 378}, "notes_on_the_results": {"notes": ["Elastic constants in GPa (atoms relaxed under strains of about 1%, x along a and y in the plane of a and b): C₁₁ = 335, C₁₂ = 194, C₁₃ = 182, C₃₃ = 593, C₄₄ = 161, C₆₆ = 268.", "A polycrystal, by Hill's mean: bulk modulus 258 GPa, shear modulus 151 GPa, Young's modulus 378 GPa, Poisson's ratio 0.26.", "A scan of these strained cells with the program dftd4 found no sharp step in D4."]}, "run_times": {"this_calculation": ["Our DFT code, r²SCAN+D4 relaxation in a fixed cell for the elastic constants, 5 runs (6 atoms, 320 k-points): from 3 s (1 step) to 23 s (4 steps) on 4 vCPUs, summing to 50 s.", "dftd4, D4 dispersion coefficients under strain (6 atoms): 2 s on 4 vCPUs (AMD EPYC).", "Together these used 3.5 vCPU-minutes."]}}